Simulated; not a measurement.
{"formula": "Ru2GaGe", "space_group": "P4/mmm", "property": "Mössbauer parameters", "of": {"nucleus": "99Ru"}, "method": {"name": "r²SCAN", "program": "dft", "known_error": "In our tests its isomer shifts missed 11 measured ones by 0.06 mm/s on average, of a range of 1.9."}, "notes": ["The parameters are for atoms at rest. Velocities are for the γ ray of 89.4 keV. The coupling is eQVzz, for the excited level's tabulated quadrupole moment Q of +231 mb (Stone, IAEA, INDC(NDS)-0833, 2021).", "The isomer shift is against Ru metal, from the density at the nucleus by a straight line that is fitted to the measured shifts of 11 sites. Four of those are complex ions, which we calculated in salts of our own choice. We haven't compared this nucleus's calculated couplings with measured ones."], "values": {"sites": {"Ru": {"isomer_shift_mm_per_s": -0.62, "quadrupole_coupling_mm_per_s": -0.01, "Vzz_1e21_V_per_m2": -0.178, "asymmetry": 0, "Vzz_axis": "along c"}}}, "structure": {"cell": {"a": 2.999, "c": 6.01}, "sites": [["Ru", "2g", 0, 0, 0.256], ["Ga", "1c", 0.5, 0.5, 0], ["Ge", "1d", 0.5, 0.5, 0.5]], "relaxed_in": "r²SCAN", "starting_structure": "a calculated one from the Open Quantum Materials Database"}, "ground_state": {"method": "r²SCAN", "program": "dft", "energy_above_hull_meV_per_atom": 3, "magnetic_order": "none"}, "notes_on_the_results": {"notes": ["By Löwdin's projections, Ru's d orbitals hold 7.56 electrons, and dxy + dx²−y² − (dxz + dyz)/2 − dz² is −0.01, with z along the axis of Vzz. These counts move charge from anions to cations, so they compare only between sites with like neighbours, and to about 0.03 electron. A positive imbalance makes Vzz more positive, but uneven p orbitals, which aren't counted, often outweigh it."]}, "run_times": {"this_property": ["r²SCAN single point with electric field gradients (4 atoms, 17,576 k-points): 18 s on 16 vCPUs (AMD EPYC).", "r²SCAN single point with electric field gradients (4 atoms, 7,056 k-points): 29 s on 4 vCPUs (AMD EPYC).", "r²SCAN single point (4 atoms, 3,872 k-points): 20 s on 4 vCPUs (AMD EPYC).", "Together these used 8.1 vCPU-minutes."]}}